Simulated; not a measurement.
{"formula": "SrPdF4", "space_group": "Fddd", "property": "refractive index and optical absorption", "method": {"name": "r²SCAN by independent particles, moved to HSE06's gap, without excitons, local fields, phonons or spin–orbit coupling", "program": "dft", "known_error": "In our tests on 54 crystals with direct gaps over 1.2 eV, it missed the refractive index measured below the gap by 3% on average, while Abbe numbers were about a quarter too high, and absorption near the edge was often only half the measured."}, "notes": ["If this gap lies between the filled and the empty d levels of Pd, excitations within that shell can absorb light far below it.", "The onsets share the error of HSE06's gap. We have no test on such crystals, and in our tests on nine compounds of Pd, Pt or Ir without moments, none an oxide, fluoride or chloride, HSE06 missed the measured gap by 0.3 eV on average, either way.", "Coordinates of k are in the reciprocal axes of the conventional cell.", "The remaining notes are on the crystal's structure and ground state.", "In our tests on compounds of Rh, Ir, Pd, Pt or Au with oxygen or a halogen, the gap in r²SCAN was typically 30 to 50% narrower than HSE06's, which may itself be too wide."], "caution": "Some of these results are doubtful; see the notes after them.", "values": {"refractive_index_at_long_wavelengths": 1.61, "electronic_permittivity": 2.6, "refractive_index_at_589_nm": 1.64, "refractive_index_at_589_nm_by_polarisation": {"along a": 1.68, "along b": 1.56, "along c": 1.67}, "birefringence_at_long_wavelengths": 0.119, "birefringence_at_589_nm": 0.124, "abbe_number": 25, "onset_of_direct_absorption_at_1_per_μm_eV": 3.47, "onset_above_band_gap_eV": 0.14, "onset_of_direct_absorption_at_10_per_μm_eV": 3.52, "direct_absorption_at_589_nm_per_μm": 0, "efficiency_of_an_ideal_solar_cell_0.5_μm_thick_by_direct_absorption_percent": 1.2}, "structure": {"origin_choice": 2, "cell": {"a": 7.092, "b": 8.965, "c": 11.418}, "sites": [["Sr", "8a", 0.125, 0.125, 0.125], ["Pd", "8b", 0.125, 0.125, 0.625], ["F", "32h", 0.0819, 0.3503, 0.9937]], "relaxed_in": "r²SCAN", "starting_structure": "a calculated one from the Alexandria database"}, "ground_state": {"method": "r²SCAN", "program": "dft", "energy_above_hull_meV_per_atom": 74, "magnetic_order": "none"}, "notes_on_the_results": {"notes": ["Every transition is moved up by 1.97 eV, which makes the least direct gap 3.47 eV, as in HSE06. The band gap in HSE06 is 3.34 eV, and without phonons nothing is absorbed between the two.", "The transition across r²SCAN's least direct gap, at a point near k = (0, 0, 0.67), is weak: its Kane energy 2|p|²/m is 0.02 eV, as a mean over polarisations (0.01 along a, 0.04 along b and 0.00 along c). That is summed over the 2 transitions within about 0.03 eV of the lowest. No transition at that point up to 3.0 eV higher has a mean Kane energy of 1 eV. But absorption is strong just above that gap, so the transition across the least direct gap doesn't describe the edge.", "The polarisations' onsets lie close together: their spread, from where one reaches 1 per μm to where all do, is 0.01 eV.", "Up to 10 eV, the mean ε₂, smoothed by 0.1 eV, has peaks of 1.4 at 3.6 eV, 3.0 at 7.5 eV, 4.8 at 8.4 eV and 0.51 at 9.4 eV.", "The shift exceeds the gap that it corrects, so the strength of the absorption near the edge is uncertain.", "The remaining notes are on the crystal's structure and ground state.", "The crystal lies 74 meV per atom above another structure of this formula, one from the Materials Project in space group I4/mcm."]}, "run_times": {"this_property": ["HSE06 single point with band energies (12 atoms, 105 k-points, bands at 6 k-points): 25 s on 16 vCPUs (AMD EPYC).", "r²SCAN single point with independent-particle optics (12 atoms, 96 k-points, 48-point k-mesh for the optics, 115 bands, k·p interpolation between the k-points): 60 s on 4 vCPUs (AMD EPYC).", "r²SCAN single point with independent-particle optics (12 atoms, 96 k-points, 1 k-point for the optics, 37 empty bands): 14 s on 4 vCPUs (AMD EPYC).", "Together these used 12 vCPU-minutes."]}}